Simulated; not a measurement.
{"formula": "La9InGe3S21", "space_group": "R3", "property": "electric field gradients and quadrupole couplings", "method": {"name": "r²SCAN", "program": "dft", "known_error": "In our tests on 74 crystals, 83 quadrupole couplings of various elements lay typically 10% from the measured ones, and within 25% four times in five, though small ones can be far off."}, "notes": ["The gradients are for atoms at rest. Vzz is the tensor's principal value of largest size. A coupling is the size of eQVzz/h, for the isotope's tabulated quadrupole moment Q (Stone, IAEA, INDC(NDS)-0833, 2021). A site's number counts its element's sites in the structure's order.", "Spin–orbit coupling is left out, which can move the gradients at and beside In. In our tests it moved some heavy elements' by next to nothing, and Bi's in Bi₂Se₃ by over half.", "The remaining notes are on the crystal's structure and ground state.", "The gap in r²SCAN is typically 20 to 30% too narrow, by our tests."], "caution": "Some of these results are doubtful; see the notes after them.", "structure": {"cell": {"a": 18.019, "c": 17.584}, "sites": [["La", "9b", 0.0325, 0.1988, 0], ["La", "9b", 0.0353, 0.1878, 0.6625], ["La", "9b", 0.038, 0.2011, 0.3248], ["La", "9b", 0.1681, 0.7014, 0.4922], ["La", "9b", 0.1697, 0.7037, 0.1656], ["La", "9b", 0.1802, 0.7011, 0.8296], ["In", "3a", 0, 0, 0.4074], ["In", "3a", 0, 0, 0.9075], ["Ge", "9b", 0.0005, 0.6697, 0.0238], ["Ge", "9b", 0.0038, 0.3345, 0.5238], ["S", "9b", 0.0056, 0.6691, 0.8998], ["S", "9b", 0.0068, 0.3385, 0.3998], ["S", "9b", 0.0163, 0.5611, 0.4065], ["S", "9b", 0.0245, 0.1346, 0.4855], ["S", "9b", 0.0242, 0.1354, 0.8276], ["S", "9b", 0.025, 0.566, 0.7411], ["S", "9b", 0.0248, 0.5695, 0.0733], ["S", "9b", 0.0267, 0.1464, 0.1583], ["S", "9b", 0.121, 0.3529, 0.9077], ["S", "9b", 0.1234, 0.3607, 0.239], ["S", "9b", 0.1247, 0.3521, 0.5743], ["S", "9b", 0.1335, 0.1117, 0.9861], ["S", "9b", 0.1362, 0.1092, 0.3272], ["S", "9b", 0.1472, 0.1202, 0.6579]], "relaxed_in": "r²SCAN", "starting_structure": "a guess, made by putting other elements into another crystal's structure, and relaxing or resizing it with learned potentials"}, "values": {"sites": {"La1": {"Vzz_1e21_V_per_m2": -8.28, "asymmetry": 0.85, "isotope": "139La", "quadrupole_coupling_size_MHz": 41.2, "highest_NQR_line_MHz": 8.15}, "La2": {"Vzz_1e21_V_per_m2": 9.7, "asymmetry": 0.51, "isotope": "139La", "quadrupole_coupling_size_MHz": 48.3, "highest_NQR_line_MHz": 10.1}, "La3": {"Vzz_1e21_V_per_m2": 7.67, "asymmetry": 0.74, "isotope": "139La", "quadrupole_coupling_size_MHz": 38.2, "highest_NQR_line_MHz": 7.71}, "La4": {"Vzz_1e21_V_per_m2": -6.85, "asymmetry": 1.0, "isotope": "139La", "quadrupole_coupling_size_MHz": 34.1, "highest_NQR_line_MHz": 6.53}, "La5": {"Vzz_1e21_V_per_m2": 7.99, "asymmetry": 0.94, "isotope": "139La", "quadrupole_coupling_size_MHz": 39.8, "highest_NQR_line_MHz": 7.71}, "La6": {"Vzz_1e21_V_per_m2": 9.69, "asymmetry": 0.62, "isotope": "139La", "quadrupole_coupling_size_MHz": 48.2, "highest_NQR_line_MHz": 9.92}, "In1": {"Vzz_1e21_V_per_m2": 1.69, "asymmetry": 0.0, "Vzz_axis": "along c", "isotope": "115In", "quadrupole_coupling_size_MHz": 31.5, "highest_NQR_line_MHz": 5.25}, "In2": {"Vzz_1e21_V_per_m2": 1.64, "asymmetry": 0.0, "Vzz_axis": "along c", "isotope": "115In", "quadrupole_coupling_size_MHz": 30.7, "highest_NQR_line_MHz": 5.11}, "Ge1": {"Vzz_1e21_V_per_m2": -2.61, "asymmetry": 0.25, "isotope": "73Ge", "quadrupole_coupling_size_MHz": 12.4, "highest_NQR_line_MHz": 2.05}, "Ge2": {"Vzz_1e21_V_per_m2": -2.53, "asymmetry": 0.37, "isotope": "73Ge", "quadrupole_coupling_size_MHz": 12.0, "highest_NQR_line_MHz": 1.97}, "S1": {"Vzz_1e21_V_per_m2": 13.7, "asymmetry": 0.06, "isotope": "33S", "quadrupole_coupling_size_MHz": 23.0, "highest_NQR_line_MHz": 11.5}, "S2": {"Vzz_1e21_V_per_m2": 13.7, "asymmetry": 0.05, "isotope": "33S", "quadrupole_coupling_size_MHz": 23.0, "highest_NQR_line_MHz": 11.5}, "S3": {"Vzz_1e21_V_per_m2": 14.0, "asymmetry": 0.13, "isotope": "33S", "quadrupole_coupling_size_MHz": 23.5, "highest_NQR_line_MHz": 11.8}, "S4": {"Vzz_1e21_V_per_m2": 5.63, "asymmetry": 0.2, "isotope": "33S", "quadrupole_coupling_size_MHz": 9.46, "highest_NQR_line_MHz": 4.76}, "S5": {"Vzz_1e21_V_per_m2": 5.42, "asymmetry": 0.19, "isotope": "33S", "quadrupole_coupling_size_MHz": 9.1, "highest_NQR_line_MHz": 4.58}, "S6": {"Vzz_1e21_V_per_m2": 13.4, "asymmetry": 0.09, "isotope": "33S", "quadrupole_coupling_size_MHz": 22.5, "highest_NQR_line_MHz": 11.3}, "S7": {"Vzz_1e21_V_per_m2": 13.6, "asymmetry": 0.06, "isotope": "33S", "quadrupole_coupling_size_MHz": 22.9, "highest_NQR_line_MHz": 11.5}, "S8": {"Vzz_1e21_V_per_m2": 2.72, "asymmetry": 0.81, "isotope": "33S", "quadrupole_coupling_size_MHz": 4.56, "highest_NQR_line_MHz": 2.52}, "S9": {"Vzz_1e21_V_per_m2": 14.0, "asymmetry": 0.06, "isotope": "33S", "quadrupole_coupling_size_MHz": 23.5, "highest_NQR_line_MHz": 11.7}, "S10": {"Vzz_1e21_V_per_m2": 13.5, "asymmetry": 0.1, "isotope": "33S", "quadrupole_coupling_size_MHz": 22.7, "highest_NQR_line_MHz": 11.4}, "S11": {"Vzz_1e21_V_per_m2": 13.5, "asymmetry": 0.06, "isotope": "33S", "quadrupole_coupling_size_MHz": 22.7, "highest_NQR_line_MHz": 11.4}, "S12": {"Vzz_1e21_V_per_m2": 5.68, "asymmetry": 0.21, "isotope": "33S", "quadrupole_coupling_size_MHz": 9.52, "highest_NQR_line_MHz": 4.8}, "S13": {"Vzz_1e21_V_per_m2": 5.34, "asymmetry": 0.3, "isotope": "33S", "quadrupole_coupling_size_MHz": 8.96, "highest_NQR_line_MHz": 4.55}, "S14": {"Vzz_1e21_V_per_m2": 2.63, "asymmetry": 0.91, "isotope": "33S", "quadrupole_coupling_size_MHz": 4.41, "highest_NQR_line_MHz": 2.49}}}, "ground_state": {"method": "r²SCAN", "program": "dft", "energy_above_hull_meV_per_atom": 0, "magnetic_order": "none"}, "notes_on_the_results": {"notes": ["By Löwdin's projections, In1's p orbital along the axis of Vzz holds 0.52 electrons, and the two across it 0.56 each on average; In2's p orbital along the axis of Vzz holds 0.52 electrons, and the two across it 0.56 each on average. These counts move charge from anions to cations, so they compare only between sites with like neighbours, and to about 0.03 electron. In our tests an imbalance of under 0.2 electron followed the gradient poorly.", "Where the asymmetry is near 1, Vzz's sign and axis say little."]}, "run_times": {"this_property": ["r²SCAN single point with electric field gradients (68 atoms, 28 k-points): 86 s on 16 vCPUs (Intel Xeon).", "r²SCAN single point (68 atoms, 28 k-points): 1.8 min on 16 vCPUs (AMD EPYC).", "Together these used 52 vCPU-minutes."]}}